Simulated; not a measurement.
{"formula": "Ag2AuPSe4", "space_group": "I-4", "property": "band gap under pressure", "method": {"name": "r²SCAN+rVV10, from cells of slightly less and more volume with the shape and atoms relaxed, at 0 K", "program": "dft", "known_error": "In our tests of r²SCAN on nine mostly stiff crystals without moments, the gap's dE/d ln V was on average 1.0 eV from the measured one and its dE/dP 7 meV per GPa, though a soft crystal's error per GPa can be many times that."}, "notes": ["The slopes leave out spin–orbit coupling, which can change them.", "The remaining notes are on the crystal's structure and ground state.", "r²SCAN+rVV10 puts Cu's and Ag's filled d levels too high, so such a compound's gap is typically 0.6 to 1.1 eV too narrow, and can close."], "caution": "Some of these results are doubtful; see the notes after them.", "values": {"gap_slope_with_pressure_meV_per_GPa": 34.7, "gap_slope_with_log_volume_eV": -2.06, "least_direct_gap_slope_with_log_volume_eV": -2.02, "hydrostatic_bulk_modulus_GPa": 59.5}, "structure": {"cell": {"a": 5.935, "c": 11.111}, "sites": [["Ag", "2a", 0, 0, 0], ["Ag", "2c", 0, 0.5, 0.25], ["Au", "2b", 0, 0, 0.5], ["P", "2d", 0, 0.5, 0.75], ["Se", "8g", 0.2172, 0.2775, 0.6348]], "relaxed_in": "r²SCAN+rVV10", "starting_structure": "a calculated one from the Alexandria database"}, "ground_state": {"method": "r²SCAN+rVV10", "program": "dft", "energy_above_hull_meV_per_atom": 106, "band_gap_eV": 0.24, "band_gap_with_spin_orbit_eV": 0.19, "magnetic_order": "none"}, "notes_on_the_results": {"notes": ["With 1% less and more volume (steps of 0.01 in ln V), and the shape and atoms relaxed, the pressure changes by +0.61 and −0.58 GPa, which is a bulk modulus of 59.5 GPa. Each 1% of volume changes a by 0.24% and c by 0.51%.", "The r²SCAN+rVV10 gap changes by +20 meV when squeezed and by −21 meV when stretched, so dE/d ln V is −2.06 eV and dE/dP is 34.7 meV per GPa.", "The least direct gap changes by +20 meV when squeezed and by −20 meV when stretched, so its dE/d ln V is −2.02 eV and its dE/dP is 34.0 meV per GPa.", "A small strain leads to a lower energy, so the structure may be unstable, and these results are for it with its symmetry kept."]}, "run_times": {"this_property": ["r²SCAN+rVV10 relaxation in a fixed cell, 7 runs (8 atoms, 200 k-points): from 7 s (1 step) to 18 s (3 steps) on 16 vCPUs (AMD EPYC), summing to 76 s.", "r²SCAN+rVV10 single point with band energies, 3 runs (8 atoms, 128 k-points, bands at 97 k-points): 10 to 11 s each on 16 vCPUs (AMD EPYC), summing to 31 s.", "Together these used 29 vCPU-minutes."]}}